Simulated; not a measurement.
{"reaction": "Ir(hfac)(chd) + NH3 → Ir(NH2)(chd) + Hhfac", "what": "Exchange of hfac in (1,3-cyclohexadiene)(hexafluoroacetylacetonato)iridium with NH3, in the gas", "ligands": {"hfac": "hexafluoroacetylacetonato", "chd": "1,3-cyclohexadiene", "NH2": "amido"}, "about": "Each species is calculated as one uncharged molecule in vacuum, in its lowest form found, whatever its form in a real solid, liquid or vapour. Molecules are chosen to fill series, and some have never been made.", "series": ["Exchange of X in Ir(chd)X with NH3, in the gas"], "method": {"program": "The DFT code, in Gaussian basis sets, with all electrons and scalar relativity (X2C).", "structures": "Shapes, conformers and spins were searched with the learned potential OrbMol-v2. The lowest few of each spin were then relaxed in PBE0-D3(BJ), which also gave the harmonic vibrations. That used x2c-TZVPPall on C and H, and the energies' basis on other atoms.", "energies": "Single points on those structures, each with a search for lower electronic states, in x2c-TZVPPall (quadruple zeta from K on) with added diffuse functions, and with no counterpoise correction. Open shells are unrestricted, and so is a singlet where that lowers it. Each species has the spin that is lowest in ωB97M-V, which is the main method. ωB97M(2) is a double hybrid. Its second-order term can fail badly for a partly filled d shell, above all in the first row.", "thermal_terms": "An ideal gas at 1 bar, of rigid rotors with PBE0-D3(BJ)'s unscaled harmonic vibrations. The entropy of modes under about 100 cm⁻¹ is damped by Grimme's formula. Only one conformer counts, so entropies and free energies of floppy molecules are rough. All the methods share these terms, and the spin–orbit shift.", "charges_and_bond_orders": "Intrinsic charges and spin populations come from the DFT code's own form of intrinsic atomic orbitals, and bond orders are Wiberg–Mayer indices in similar orbitals.", "spin_orbit_coupling": "Its shift is that of self-consistent two-component PBE0, in a triple-zeta basis with spin–orbit core potentials on heavy atoms. A light degenerate radical has its first-order lowering instead, and a free F, Cl or Br atom has its hydride's shift plus that lowering (an atom's from the DFT code's built-in PBE atom)."}, "check_against_measurements": "This reaction counts as unchecked, as the check had too few cases like it. On 30 measured exchange enthalpies (nearly all the mean, per ligand, of replacing all of a centre's halides, methyls or hydrides with HF or water), ωB97M-V is off by a mean of 5 kJ/mol (11%), and passes the marks that were set beforehand.", "check_of_the_search": "Of 139 random reactions that were searched again, with 2.5 times the effort and other random starts, 0 of 263 species and 2 of 32 saddles came out over 4 kJ/mol lower. The largest fall in a barrier was 41 kJ/mol (13%). The reaction enthalpies moved by a mean of 0.1 kJ/mol (0.04%). That leaves out 1 whose repeat hadn't ended.", "products_less_reactants": {"enthalpy_at_298_K_kJ_per_mol": {"ωB97M-V": 124.3, "PBE0-D3(BJ)": 115.4, "r²SCAN-D4": 122.6, "ωB97M(2)": 131.2}, "agreement": "The 4 values agree on its sign. They span 16 kJ/mol, or 13% of ωB97M-V's.", "no_value": {"CCSD(T)": "A run failed, or lacked memory."}, "its_parts_kJ_per_mol": {"ωB97M-V electronic energy": 125.8, "spin–orbit shift": 0.1, "PBE0-D3(BJ) zero-point energy": 2.9, "heating to 298 K": -4.5}, "PBE0-D3(BJ)_entropy_at_298_K_J_per_mol_K": 49, "ωB97M-V_Gibbs_energy_at_1_bar_kJ_per_mol": {"298 K": 110, "500 K": 98, "700 K": 85}, "D3(BJ)_dispersion's_part_of_PBE0's_value_kJ_per_mol": 9.1}, "barrier": {"path": "One step, in the reactant's spin, in which one molecule of the co-reactant binds to the centre, and passes a hydrogen to the leaving ligand's donor atom. No other mechanism was searched, and one may be faster. Any complex of the two reactants isn't calculated here. Where a Lewis acid meets a base such as NH3 or H2O, the barrier from their complex can be higher by 100 kJ/mol or more.", "no_result": "In 32 tries the learned potential OrbMol-v2 found no saddle point that joins these reactants and products. That doesn't show that there is none."}, "species": [{"species": "Ir(hfac)(chd)", "name": "(1,3-cyclohexadiene)(hexafluoroacetylacetonato)iridium", "formula": "C11H9F6IrO2", "spin": "singlet", "spins_tried": ["singlet", "triplet"], "starts_relaxed": {"by the learned potential": 54, "by DFT, until clearly higher": 6}, "in_PBE0-D3(BJ)": {"bonds_to_the_centre": [{"ligand": "hfac", "count": 1, "binds": "by 2 of its 2 possible donor atoms", "distances_Å": {"Ir–O": [2.036, 2.036]}, "sum_of_those_bonds'_orders": 0.75, "ligand's_intrinsic_charge_e": -0.57}, {"ligand": "chd", "count": 1, "binds": "by 4 of its 4 possible donor atoms", "distances_Å": {"Ir–C": [2.073, 2.074, 2.107, 2.108]}, "sum_of_those_bonds'_orders": 2.19, "ligand's_intrinsic_charge_e": -0.11}], "angles_degrees": {"O–Ir–O": [88], "O–Ir–chd": [136]}, "centre's_charge_e": {"intrinsic": 0.68, "Bader": 0.75}, "dipole_moment_D": 2.72, "highest_filled_level_eV": -6.52, "orbital_gap_eV": 3.91, "zero_point_energy_kJ_per_mol": 508.4, "entropy_at_298_K_J_per_mol_K": 581, "strongest_harmonic_infrared_bands_[cm⁻¹,km/mol]": [[1197, 457], [1224, 153], [1238, 487], [1282, 459], [1656, 205]], "atoms_Å": "Ir 0.000 0.000 0.000; F -2.793 -1.579 3.417; C -2.927 -2.234 2.264; F -4.219 -2.528 2.109; F -2.254 -3.382 2.361; C -2.375 -1.394 1.108; O -1.166 -1.084 1.269; C -3.205 -1.086 0.039; C -2.743 -0.387 -1.067; C -3.690 -0.146 -2.247; F -3.220 -0.740 -3.345; F -3.793 1.159 -2.498; F -4.917 -0.617 -2.019; O -1.594 0.087 -1.263; H -4.225 -1.434 0.050; C 2.680 -1.225 -0.167; C 2.448 -0.585 -1.541; C 1.433 0.528 -1.452; C 1.436 1.447 -0.375; C 1.656 0.848 0.917; C 1.829 -0.557 0.886; H 3.733 -1.163 0.128; H 2.431 -2.287 -0.194; H 3.381 -0.189 -1.958; H 2.087 -1.330 -2.252; H 1.051 0.898 -2.400; H 1.131 2.482 -0.467; H 1.521 1.417 1.828; H 1.769 -1.071 1.842"}}, {"species": "NH3", "name": "ammonia", "formula": "H3N", "smiles": "N", "spin": "singlet"}, {"species": "Ir(NH2)(chd)", "name": "amido(1,3-cyclohexadiene)iridium", "formula": "C6H10IrN", "spin": "singlet", "spins_tried": ["singlet", "triplet"], "starts_relaxed": {"by the learned potential": 54, "by DFT, until clearly higher": 4}, "in_PBE0-D3(BJ)": {"bonds_to_the_centre": [{"ligand": "NH2", "count": 1, "distances_Å": {"Ir–N": 1.886}, "bond_order": 0.9, "relaxed_force_constant_N_per_m": 405, "ligand's_intrinsic_charge_e": -0.34}, {"ligand": "chd", "count": 1, "binds": "by 4 of its 4 possible donor atoms", "distances_Å": {"Ir–C": [2.076, 2.076, 2.124, 2.124]}, "sum_of_those_bonds'_orders": 2.24, "ligand's_intrinsic_charge_e": -0.18}], "angles_degrees": {"N–Ir–chd": [166]}, "centre's_charge_e": {"intrinsic": 0.52, "Bader": 0.54}, "dipole_moment_D": 0.24, "highest_filled_level_eV": -5.8, "orbital_gap_eV": 5.02, "zero_point_energy_kJ_per_mol": 397.0, "entropy_at_298_K_J_per_mol_K": 375, "strongest_harmonic_infrared_bands_[cm⁻¹,km/mol]": [[411, 64], [655, 48], [724, 49], [1044, 26], [3040, 69]], "atoms_Å": "Ir 0.000 0.000 0.000; N 0.317 0.953 -1.597; H 1.136 0.714 -2.142; H -0.199 1.696 -2.041; C -1.803 1.010 2.061; C -2.623 -0.025 1.279; C -1.707 -1.017 0.601; C -0.591 -1.566 1.307; C 0.165 -0.612 2.027; C -0.325 0.726 1.917; H -2.004 2.017 1.689; H -2.069 1.010 3.124; H -3.233 0.465 0.519; H -3.315 -0.564 1.936; H -2.181 -1.670 -0.126; H -0.225 -2.572 1.153; H 1.132 -0.860 2.444; H 0.338 1.509 2.274"}}, {"species": "Hhfac", "name": "hexafluoroacetylacetone (enol)", "formula": "C5H2F6O2", "smiles": "O=C(/C=C(\\O)C(F)(F)F)C(F)(F)F", "spin": "singlet"}], "run_times": ["search over shapes, conformers and spins, with the learned potential OrbMol-v2, 4 runs (4 to 29 atoms): 11 to 345 s each on 4 vCPUs (AMD EPYC, Intel Xeon).", "PBE0-D3(BJ) relaxations and vibrations, in the DFT code (29 atoms): 2,036 s on 16 vCPUs (AMD EPYC).", "single points in four functionals, with PBE0's charges and bond orders, in the DFT code (29 atoms): 437 s on 16 vCPUs (AMD EPYC).", "PBE0-D3(BJ) relaxations and vibrations, in the DFT code (4 atoms): 7 s on 4 vCPUs (AMD EPYC).", "single points in four functionals, with PBE0's charges and bond orders, in the DFT code (4 atoms): 15 s on 4 vCPUs (AMD EPYC).", "PBE0-D3(BJ) relaxations and vibrations, in the DFT code, 2 runs (15 to 18 atoms): 81 to 629 s each on 8 vCPUs (AMD EPYC).", "single points in four functionals, with PBE0's charges and bond orders, in the DFT code, 2 runs (15 to 18 atoms): 58 to 406 s each on 8 vCPUs (AMD EPYC).", "PBE0 single points without and with spin–orbit coupling, in the DFT code (29 atoms): 33 s on 16 vCPUs (AMD EPYC).", "CCSD(T), not tried on CPUs once it had given no value on a GPU: 1 s on 4 vCPUs (AMD EPYC).", "PBE0 single points without and with spin–orbit coupling, in the DFT code (4 atoms): 3 s on 4 vCPUs (AMD EPYC).", "CCSD(T) in a triple-zeta basis, and MP2 in a quadruple-zeta one, in the DFT code (4 atoms): 3 s on 4 vCPUs (AMD EPYC).", "PBE0 single points without and with spin–orbit coupling, in the DFT code, 2 runs (15 to 18 atoms): 8 to 17 s each on 8 vCPUs (AMD EPYC).", "CCSD(T) in a triple-zeta basis, and MP2 in a quadruple-zeta one, in the DFT code (18 atoms): 347 s on 32 vCPUs (AMD EPYC).", "CCSD(T) in a triple-zeta basis, and MP2 in a quadruple-zeta one, in the DFT code (15 atoms): 618 s on 16 vCPUs (AMD EPYC).", "search for the saddle point, with the learned potential OrbMol-v2 (33 atoms): 1,027 s on 4 vCPUs (AMD EPYC)."]}